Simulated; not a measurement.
{"formula": "Au14InAl", "space_group": "Amm2", "property": "relaxed structure and formation energy", "method": {"name": "r²SCAN", "program": "dft", "known_error": "On alloys and other crystals with few anions or none in our tests, it missed measured formation enthalpies by 0.05 eV per atom and volumes by 1.5% on average. Its competing phases and elements may have used any of our builds. Put on one zero, their energies agreed within 0.13 meV per atom in nine of ten, but about one magnetic run in fifty ended in another state."}, "notes": ["DFT took every step of the relaxation. No distortion of lower symmetry was looked for, except any that an order of spins or orbitals brings, so the crystal may be unstable against one.", "The values with spin–orbit coupling rest on a further run, with no atom moved. All the others leave it out.", "The hull is built from a list of measured and predicted phases of these elements, in the same method. Most of those were relaxed by a learned potential and then loosely by DFT, which in a few left the potential's cell as it was.", "In our tests the cohesive energies of 22 transition metals missed by 0.4 eV per atom on average, and a compound carries its elements' errors in proportion.", "The states at the Fermi level are averaged over about 0.1 eV.", "A label such as Au1 counts that element's sites, in the structure's order.", "The formation energy is relative to fcc Au, tetragonal In and fcc Al.", "Our list of phases has no other structure of this formula, so none was compared."], "caution": "Some of these results are doubtful; see the notes after them.", "values": {"formation_energy_eV_per_atom": -0.071, "energy_above_hull_meV_per_atom": 31, "cohesive_energy_eV_per_atom": 3.44, "band_gap_eV": 0.0, "states_at_fermi_level_per_eV_per_atom": 0.29, "unenhanced_sommerfeld_coefficient_mJ_per_K2_per_mol_of_atoms": 0.68, "density_g_per_cm3": 17.06, "volume_Å3_per_atom": 17.64, "magnetic_order": "none", "formation_energy_with_spin_orbit_eV_per_atom": -0.073, "band_gap_with_spin_orbit_eV": 0.0, "states_at_fermi_level_with_spin_orbit_per_eV_per_atom": 0.3, "dimensions_of_bonding": 3, "is_polar": true, "nearest_neighbours_Å": {"Au–Al": 2.68, "Au–Au": 2.82, "Au–In": 2.86}, "neighbours": {"Au1": "12 Au (10 at 2.84 to 2.93 and 2 at 3.34 Å)", "Au2 and Au5": "12 Au at 2.82 to 3.26 Å", "Au3": "10 Au at 2.82 to 2.93 Å and 1 In at 3.13 Å", "Au4 and Au7": "1 Al at 2.68 to 2.79 Å, 10 Au at 2.84 to 3.34 Å and 1 In at 2.88 to 2.90 Å", "Au6": "9 Au at 2.85 to 3.18 Å, 2 In at 2.86 and 2.93 Å and 2 Al at 2.89 and 2.90 Å", "In": "12 Au at 2.86 to 3.13 Å [cuboctahedron]", "Al": "10 Au at 2.68 to 2.90 Å"}, "shortest_distances_of_other_pairs_Å": {"In–Al": 3.76}, "lowest_mixture_of_other_formulas": [{"formula": "Au5In", "space_group": "R32", "share_of_atoms": 0.375, "formation_energy_eV_per_atom": -0.095, "structure_is_from": "Alexandria"}, {"formula": "Au4Al", "space_group": "P2_13", "share_of_atoms": 0.312, "formation_energy_eV_per_atom": -0.212, "structure_is_from": "the Materials Project"}, {"formula": "Au", "share_of_atoms": 0.312}], "energy_above_that_mixture_meV_per_atom": 31, "lower_form_from_a_second_start": {"space_group": "P4/mmm", "cell": {"a": 5.908, "c": 8.046}, "sites": [["Au", "1a", 0, 0, 0], ["Au", "1c", 0.5, 0.5, 0], ["Au", "2e", 0, 0.5, 0.5], ["Au", "2f", 0, 0.5, 0], ["Au", "8r", 0.2549, 0.2549, 0.2546], ["In", "1b", 0, 0, 0.5], ["Al", "1d", 0.5, 0.5, 0.5]]}}, "structure": {"cell": {"a": 8.659, "b": 7.469, "c": 8.727}, "sites": [["Au", "2a", 0, 0, 0], ["Au", "2a", 0, 0, 0.4882], ["Au", "4c", 0.2295, 0, 0.2466], ["Au", "4c", 0.2616, 0, 0.7187], ["Au", "4d", 0, 0.2324, 0.743], ["Au", "4e", 0.5, 0.213, 0.2129], ["Au", "8f", 0.2649, 0.2282, 0.979], ["In", "2b", 0.5, 0, 0.4846], ["Al", "2b", 0.5, 0, 0.9346]], "relaxed_in": "r²SCAN", "before_relaxation": {"source": "a calculated one from the Alexandria database", "space_group": "Amm2", "cell": {"a": 9.012, "b": 7.166, "c": 9.023}, "sites": [["Au", "2a", 0, 0, 0], ["Au", "2a", 0, 0, 0.4671], ["Au", "4c", 0.2283, 0, 0.2268], ["Au", "4c", 0.2625, 0, 0.6785], ["Au", "4d", 0, 0.2191, 0.7342], ["Au", "4e", 0.5, 0.211, 0.177], ["Au", "8f", 0.2671, 0.2152, 0.9497], ["In", "2b", 0.5, 0, 0.448], ["Al", "2b", 0.5, 0, 0.8872]]}}, "notes_on_the_results": {"notes": ["The crystal's relaxation moved far from the starting structure.", "Started from a learned potential's guess instead, DFT relaxes the crystal into another form, with space group P4/mmm and 17.56 Å³ per atom, which is 5 meV per atom lower, and which the energy above the hull doesn't count.", "Neighbours in that form: Au1 and Au4 have 12 Au at 2.93 to 2.96 Å [cuboctahedron]. Au2 has 12 Au (8 at 2.90 and 4 at 2.95 Å) [cuboctahedron]. Au3 has 8 Au at 2.87 Å, 2 In at 2.95 Å and 2 Al at 2.95 Å [cuboctahedron]. Au5 has 1 Al at 2.84 Å, 10 Au at 2.87 to 3.01 Å and 1 In at 2.90 Å [cuboctahedron]. In has 12 Au (8 at 2.90 and 4 at 2.95 Å) [cuboctahedron]. Al has 12 Au (8 at 2.84 and 4 at 2.95 Å) [cuboctahedron].", "The other values and the later notes are of the crystal, and not of that form.", "No lower state came from starting with parallel spins."]}, "run_times": {"relaxation_and_ground_state": ["The learned potential PET-MAD, first guess at the structure, which DFT may not use (16 atoms): 16 s on 4 vCPUs (AMD EPYC).", "r²SCAN single point, 4 runs (16 atoms): from 13 s (108 k-points, light settings) to 44 s (32 k-points, spin-polarised) on 4 vCPUs, summing to 1.9 min.", "r²SCAN single point, 5 runs (16 atoms): from 12 s (108 k-points, spin-polarised, light settings) to 37 s (810 k-points) on 16 vCPUs (Intel Xeon), summing to 1.9 min.", "r²SCAN relaxation, 4 runs (16 atoms): from 20 s (63 k-points, 4 steps) to 81 s (144 k-points, 13 steps) on 16 vCPUs (Intel Xeon), summing to 4.1 min.", "r²SCAN single point with band energies (16 atoms, 192 k-points, bands at 172 k-points): 45 s on 16 vCPUs (Intel Xeon).", "r²SCAN single point with density of states (16 atoms, 64 k-points, 512-point k-mesh for the density of states): 40 s on 16 vCPUs (Intel Xeon).", "r²SCAN+SOC single point with density of states (16 atoms, 64 k-points, 512-point k-mesh for the density of states): 2.1 min on 16 vCPUs (Intel Xeon).", "Together these used 2.7 vCPU-hours."]}}